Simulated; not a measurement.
{"formula": "LiAg2PdBr6", "space_group": "P1", "property": "refractive index and optical absorption", "method": {"name": "r²SCAN+rVV10 by independent particles, moved to HSE06's gap, without excitons, local fields, phonons or spin–orbit coupling", "program": "dft", "known_error": "We have no test on magnets, and in our tests on 54 other crystals with direct gaps over 1.2 eV, it missed the refractive index measured below the gap by 3% on average."}, "notes": ["The onsets share the error of HSE06's gap. In our one test on a magnet of a 4d or 5d metal HSE06's gap was about 2 eV wider than the measured one, and in 44 magnetic insulators of 3d metals it missed by 0.7 eV on average.", "The remaining notes are on the crystal's structure and ground state.", "Without a U, the gap in r²SCAN+rVV10 of a compound with moments on an open d shell can be several times too narrow.", "r²SCAN+rVV10 can choose the wrong magnetic order, or give one to a crystal that really has none."], "caution": "Some of these results are doubtful; see the notes after them.", "structure": {"cell": {"a": 6.587, "b": 6.846, "c": 6.961, "alpha": 62.75, "beta": 68.12, "gamma": 76.58}, "sites": [["Li", "1a", 0, 0, 0], ["Ag", "1a", 0.3959, 1.0015, 0.2448], ["Ag", "1a", 0.7116, 0.6709, 0.8035], ["Pd", "1a", 0.6803, 0.3382, 0.4609], ["Br", "1a", 0.422, 0.0248, 0.8456], ["Br", "1a", 0.4302, 0.6246, 0.5799], ["Br", "1a", 0.4462, 0.3728, 0.2372], ["Br", "1a", 0.9136, 0.3323, 0.6761], ["Br", "1a", 0.9217, 0.0211, 0.3804], ["Br", "1a", 0.945, 0.6238, 0.0755]], "relaxed_in": "r²SCAN+rVV10", "starting_structure": "a calculated one from the Alexandria database"}, "values": {"refractive_index_at_long_wavelengths": 2.62, "electronic_permittivity": 6.87, "refractive_index_at_589_nm": 2.3, "refractive_index_at_589_nm_by_polarisation": {"at 8° from a": 1.85, "at 27° from c": 2.46, "at 36° from b": 2.55}, "birefringence_at_long_wavelengths": 0.15, "birefringence_at_589_nm": 0.697, "abbe_number": null, "onset_of_direct_absorption_at_1_per_μm_eV": 1.32, "onset_above_band_gap_eV": 0.12, "onset_of_direct_absorption_at_10_per_μm_eV": 1.46, "direct_absorption_at_589_nm_per_μm": 8.7, "efficiency_of_an_ideal_solar_cell_0.5_μm_thick_by_direct_absorption_percent": 29.5}, "ground_state": {"method": "r²SCAN+rVV10", "program": "dft", "energy_above_hull_meV_per_atom": 52, "magnetic_order": "antiferromagnetic"}, "notes_on_the_results": {"notes": ["Every transition is moved up by 0.80 eV, which makes the least direct gap 1.30 eV, as in HSE06. The band gap in HSE06 is 1.20 eV, and without phonons nothing is absorbed between the two.", "The transition across r²SCAN+rVV10's least direct gap is weak: its Kane energy 2|p|²/m is 0.04 eV, as a mean over polarisations. No transition at that point up to 3.0 eV higher has a mean Kane energy of 1 eV.", "The polarisations' onsets lie close together: their spread, from where one reaches 1 per μm to where all do, is 0.06 eV.", "Up to 8 eV, the mean ε₂, smoothed by 0.1 eV, has peaks of 7.8 at 1.7 eV, 4.9 at 2.6 eV and 2.3 at 5.5 eV.", "Light of 589 nm lies above the direct gap, so the index there is the real part of a complex one, which we haven't tested and which can change fast with the wavelength. The mean index rises by 0.0930 from 656 to 486 nm, for an Abbe number of 14.4, which doesn't count, since the crystal absorbs at or near those wavelengths.", "Sunlight (AM1.5G) offers 39.9 mA/cm² above the band gap of 1.20 eV, of which a film 500 nm thick on a mirror, with no reflection at its front, absorbs 35.4 by direct transitions. With only the radiative loss of a perfect absorber with that gap, a film's efficiency would be 29.5%. That is as uncertain as the absorption near the edge.", "The shift exceeds the gap that it corrects, so the strength of the absorption near the edge is uncertain. Where that absorption is strong, the index is uncertain too, even at long wavelengths. In a magnet one shift for all transitions is crude, and those within an ion's own shell, which colour many such crystals, are missing."]}, "run_times": {"this_property": ["HSE06 single point with band energies (20 atoms, 18 k-points, bands at 9 k-points, spin-polarised): 49 s on 32 vCPUs (Intel Xeon).", "r²SCAN+rVV10 single point with independent-particle optics (20 atoms, 90 k-points, 205 bands, k·p interpolation between the k-points, spin-polarised): 4.1 min on 16 vCPUs (Intel Xeon).", "r²SCAN+rVV10 single point with independent-particle optics (20 atoms, 90 k-points, 1 k-point for the optics, 41 empty bands, spin-polarised): 95 s on 16 vCPUs (Intel Xeon).", "Together these used 2.0 vCPU-hours."]}}